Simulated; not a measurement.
{"formula": "Au3In3Sb", "space_group": "R-3", "property": "orbital make-up of the electronic states", "method": {"name": "r²SCAN, with Löwdin's projections of the states", "program": "our DFT code", "known_error": "In our tests on 61 crystals, our DFT code and VASP agreed within 0.05 eV on a centre and 1 point on a share nine times in ten, but another choice of orbitals often changes a share by 10 to 60% of itself, and typically moves a centre by 0.1 eV, or by 0.3 for an early metal's d and 0.7 for a metal's p."}, "notes": ["Our DFT code projects the states on free atoms' orbitals, made orthogonal by Löwdin's method, and our own script averages over energy, so counts and shares are approximate.", "A shell's centre is the mean energy of the middle 80% of its filled states, over all its element's atoms, and its marks are the means around their 10% and 90% points. Its count includes its share of the bonds, so a formally empty shell has one too.", "Energies are from the Fermi level, and states are counted down to −12 eV, or −17 for In 5s, In 5p, Sb 5s and Sb 5p. A shell may have gaps between its marks, so its centre is a mean and needn't be a level. Weight in a distant band can pull a mark far out, and the centre too.", "Densities of states are of both spins, and are converged to about 5%, except beside narrow peaks and in dips. Those at the Fermi level are averaged over about 0.1 eV, so beside a steep edge they take in its tail.", "The rest of the states lies in shells that aren't named, such as most elements' outer s, or in no orbital, as between the atoms. Most metals' empty p shells aren't projected on, so their neighbours' counts and shares take in part of that weight.", "These states are calculated without spin–orbit coupling, which would split Au 5d, In 5p and Sb 5p."], "values": {"filled_shells": {"Au 5d": {"electrons_per_atom": 9.6, "centre_eV": -4.96, "lower_mark_eV": -6.0, "upper_mark_eV": -3.9}, "In 5s": {"electrons_per_atom": 1.4, "centre_eV": -5.12, "lower_mark_eV": -7.9, "upper_mark_eV": -0.9}, "In 5p": {"electrons_per_atom": 1.8, "centre_eV": -3.68, "lower_mark_eV": -8.0, "upper_mark_eV": -0.6}, "Sb 5s": {"electrons_per_atom": 1.8, "centre_eV": -9.06, "lower_mark_eV": -11.1, "upper_mark_eV": -2.4}, "Sb 5p": {"electrons_per_atom": 3.3, "centre_eV": -3.58, "lower_mark_eV": -7.3, "upper_mark_eV": -0.6}}, "states_at_the_fermi_level_per_eV_per_atom": 0.36, "mean_states_per_eV_per_atom_in_ranges_from_the_fermi_level": {"−1.5 to 0 eV": 0.38, "−0.3 to 0 eV": 0.36, "0 to 0.3 eV": 0.41, "0 to 1.5 eV": 0.38}, "shares_at_the_fermi_level_percent": {"In 5p": 35, "In 5s": 20, "Sb 5p": 18, "Au 5d": 10, "Sb 5s": 3, "the rest": 14}, "states_at_the_fermi_level_per_eV_per_atom_of_its_element": {"Au 5d": 0.084, "In 5s": 0.17, "In 5p": 0.3, "Sb 5s": 0.071, "Sb 5p": 0.45}}, "structure": {"cell": {"a": 8.364, "c": 17.059}, "sites": [["Au", "18f", 0.0128, 0.3662, 0.4279], ["In", "18f", 0.0124, 0.2896, 0.5989], ["Sb", "6c", 0, 0, 0.1667]], "relaxed_in": "r²SCAN", "starting_structure": "a calculated one from the Alexandria database"}, "ground_state": {"method": "r²SCAN", "program": "our DFT code", "energy_above_hull_meV_per_atom": 131, "magnetic_order": "none"}, "notes_on_the_results": {"notes": ["Within 1.5 eV of the Fermi level the density of states, per eV and atom and averaged over about 0.1 eV, is highest (0.48) at +1.45 eV. Within 1.5 eV of the Fermi level it is lowest (0.28) at +0.65 eV."]}, "run_times": {"this_property": ["Our DFT code, r²SCAN single point with density of states (14 atoms, 6×6×6 k-mesh, 10×10×10 k-mesh for the density of states): 2.6 min on 16 vCPUs (Intel Xeon)."]}}